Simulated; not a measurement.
{"formula": "Ca2Ni4Sn3Ge", "space_group": "P-4m2", "property": "relaxed structure and formation energy", "method": {"name": "r²SCAN", "program": "dft", "known_error": "On alloys and other crystals with few anions or none in our tests, it missed measured formation enthalpies by 0.05 eV per atom and volumes by 1.5% on average. Its competing phases and elements may have used any of our builds. Put on one zero, their energies agreed within 0.13 meV per atom in nine of ten, but about one magnetic run in fifty ended in another state."}, "notes": ["A learned potential took the relaxation's first steps, and DFT finished it. No distortion of lower symmetry was looked for, except any that an order of spins or orbitals brings, so the crystal may be unstable against one.", "The values with spin–orbit coupling rest on a further run, with no atom moved. All the others leave it out.", "The hull is built from a list of measured and predicted phases of these elements, in the same method. Most of those were relaxed by a learned potential and then loosely by DFT, which in a few left the potential's cell as it was.", "In our tests the cohesive energies of 22 transition metals missed by 0.4 eV per atom on average, and a compound carries its elements' errors in proportion.", "The states at the Fermi level are averaged over about 0.1 eV.", "A label such as Ni1 counts that element's sites, in the structure's order.", "Our list of phases has no other structure of this formula, so none was compared.", "r²SCAN puts grey tin, the reference for Sn, about 0.1 eV per atom too far below white tin, the metal (against the real difference in Mehl et al., arXiv:2010.07168). So a metal's formation energy can be about 0.1 eV too high for each Sn atom, as our fit to measured intermetallics also finds, with a wide scatter. That changes its energy above the hull only where elemental Sn is a competing phase."], "structure": {"cell": {"a": 4.301, "c": 10.185}, "sites": [["Ca", "2g", 0, 0.5, 0.2513], ["Ni", "1a", 0, 0, 0], ["Ni", "1b", 0.5, 0.5, 0], ["Ni", "2g", 0, 0.5, 0.6222], ["Sn", "1c", 0.5, 0.5, 0.5], ["Sn", "2g", 0, 0.5, 0.8709], ["Ge", "1d", 0, 0, 0.5]], "relaxed_in": "r²SCAN", "before_relaxation": {"source": "a calculated one from the Alexandria database", "space_group": "P-4m2", "cell": {"a": 4.31, "c": 10.428}, "sites": [["Ca", "2g", 0, 0.5, 0.2526], ["Ni", "1a", 0, 0, 0], ["Ni", "1b", 0.5, 0.5, 0], ["Ni", "2g", 0, 0.5, 0.6253], ["Sn", "1c", 0.5, 0.5, 0.5], ["Sn", "2g", 0, 0.5, 0.8699], ["Ge", "1d", 0, 0, 0.5]]}}, "values": {"formation_energy_eV_per_atom": -0.398, "energy_above_hull_meV_per_atom": 54, "cohesive_energy_eV_per_atom": 4.04, "band_gap_eV": 0.0, "states_at_fermi_level_per_eV_per_atom": 0.54, "unenhanced_sommerfeld_coefficient_mJ_per_K2_per_mol_of_atoms": 1.26, "density_g_per_cm3": 6.55, "volume_Å3_per_atom": 18.84, "magnetic_order": "none", "formation_energy_with_spin_orbit_eV_per_atom": -0.397, "band_gap_with_spin_orbit_eV": 0.0, "states_at_fermi_level_with_spin_orbit_per_eV_per_atom": 0.54, "dimensions_of_bonding": 3, "is_polar": false, "nearest_neighbours_Å": {"Ni–Ge": 2.48, "Ni–Sn": 2.48, "Ca–Sn": 3.29}, "neighbours": {"Ca": "6 Sn (4 at 3.29 and 2 at 3.32 Å), 8 Ni (4 at 3.30 and 4 at 3.34 Å) and 2 Ge at 3.32 Å [1 more Sn at 3.87 Å]", "Ni1 and Ni2": "4 Sn at 2.52 Å, 4 Ni at 3.04 Å and 4 Ca at 3.34 Å", "Ni3": "3 Sn (2 at 2.48 and 1 at 2.53 Å), 2 Ge at 2.48 Å and 4 Ca at 3.30 Å", "Sn1": "4 Ni at 2.48 Å, 4 Ge at 3.04 Å and 4 Ca at 3.32 Å [distorted cuboctahedron]", "Sn2": "5 Ni (4 at 2.52 and 1 at 2.53 Å) and 4 Ca at 3.29 Å [1 more Ca at 3.87 Å]", "Ge": "4 Ni at 2.48 Å, 4 Sn at 3.04 Å and 4 Ca at 3.32 Å [distorted cuboctahedron]"}, "lowest_mixture_of_other_formulas": [{"formula": "CaSn", "space_group": "Cmcm", "share_of_atoms": 0.307, "formation_energy_eV_per_atom": -0.75, "structure_is_from": "the Materials Project"}, {"formula": "Ni3Sn2", "space_group": "Pnma", "share_of_atoms": 0.3, "formation_energy_eV_per_atom": -0.215, "structure_is_from": "the Materials Project"}, {"formula": "CaNi5Ge3", "space_group": "Cmcm", "share_of_atoms": 0.3, "formation_energy_eV_per_atom": -0.425, "structure_is_from": "Alexandria"}, {"formula": "CaNi4Sn2", "space_group": "I4/mcm", "share_of_atoms": 0.093, "formation_energy_eV_per_atom": -0.316, "structure_is_from": "the Materials Project"}], "energy_above_that_mixture_meV_per_atom": 54}, "notes_on_the_results": {"notes": ["The formation energy is relative to fcc Ca, ferromagnetic fcc Ni, grey Sn and diamond Ge.", "No lower state came from starting with parallel or opposed spins."]}, "run_times": {"relaxation_and_ground_state": ["The learned potential PET-OMat, first guess at the structure, which DFT may not use (10 atoms): 9 s on 4 vCPUs (AMD EPYC).", "r²SCAN single point, 9 runs (10 atoms): from 10 s (256 k-points, light settings) to 39 s (486 k-points) on 4 vCPUs, summing to 3.2 min.", "r²SCAN single point, 3 runs (20 atoms, spin-polarised, light settings): from 25 s (96 k-points) to 35 s (128 k-points) on 16 vCPUs, summing to 88 s.", "r²SCAN relaxation (10 atoms, 196 k-points, 5 steps): 48 s on 4 vCPUs (Intel Xeon).", "r²SCAN single point with band energies (10 atoms, 256 k-points, bands at 126 k-points): 12 s on 16 vCPUs (AMD EPYC).", "r²SCAN single point with density of states (10 atoms, 147 k-points, 1,176-point k-mesh for the density of states): 32 s on 4 vCPUs (AMD EPYC).", "r²SCAN+SOC single point with density of states (10 atoms, 147 k-points, 1,176-point k-mesh for the density of states): 33 s on 16 vCPUs (AMD EPYC).", "Together these used 54 vCPU-minutes."]}}